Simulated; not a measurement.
{"formula": "Bi2WO6", "space_group": "Aea2", "property": "second-order optical susceptibility", "method": {"name": "r²SCAN perturbation theory to third order, for the electrons at low frequency with the ions held", "program": "The DFT code, with our own scripts for the figures over directions", "known_error": "In our tests on 17 crystals with gaps over 1.5 eV in r²SCAN, a main entry was typically 15% from the one measured with infrared light and at worst 3 times it, in NaNO₂, and small entries were far rougher."}, "notes": ["The response has local fields but no excitons, and keeps r²SCAN's own gap, which is about 2.5 eV on its k-mesh, though a mesh can miss the band edges.", "d is half of χ⁽²⁾, in Voigt's notation with x, y and z along a, b and c. Symmetry, and Kleinman's at low frequency, gives the entries that aren't listed, and all change sign in the inverted crystal.", "A powder's d is Kurtz and Perry's root mean square over orientations, which ignores phase matching. The largest d is a size, without its sign.", "Where a cation has a lone pair, as Pb, Bi and Sn can, r²SCAN can greatly overstate the polar distortion, as it did in PbTiO₃ and Sn₂P₂S₆.", "The tests that give the known error had no compound of Bi.", "The values leave out spin–orbit coupling."], "caution": "Some of these results are doubtful; see the notes after them.", "values": {"powder_d_pm_per_V": 7.23, "largest_d_with_pump_and_harmonic_polarised_alike_pm_per_V": 9.86, "light_polarised_for_that_d": "at θ = 39° from z and φ = 0° from x", "d_pm_per_V": {"d33": -8.57, "d31": -6.32, "d32": -4.28}, "refractive_indices_for_light_polarised": {"along a": 2.392, "along b": 2.396, "along c": 2.349}, "miller_ratio_pm_per_V": 0.071}, "structure": {"cell": {"a": 5.496, "b": 16.562, "c": 5.518}, "sites": [["Bi", "8b", 0.0246, 0.1733, 0], ["W", "4a", 0, 0, 0.463], ["O", "8b", 0.0774, 0.1071, 0.3889], ["O", "8b", 0.2341, 0.2494, 0.7131], ["O", "8b", 0.2434, 0.4795, 0.1703]], "relaxed_in": "r²SCAN", "starting_structure": "a calculated one from the Materials Project"}, "ground_state": {"method": "r²SCAN", "program": "dft", "energy_above_hull_meV_per_atom": 0, "magnetic_order": "none"}, "notes_on_the_results": {"notes": ["Miller's ratio is the powder's d over the cube of the mean linear susceptibility. The run bounds its own numerical error at 0.10 pm/V in an entry of d.", "A vibration at Γ is imaginary, at 33i cm⁻¹, so in r²SCAN the crystal would distort, unless zero-point motion or heat holds it. The values are for the structure as it stands.", "The remaining notes are on the crystal's structure and ground state.", "Without spin–orbit coupling, a wide gap in r²SCAN of an oxide of Bi is typically within about 10% of the measured edge of absorption."]}, "run_times": {"this_property": ["r²SCAN DFPT Raman tensors and χ⁽²⁾ with their ground state (18 atoms, 80 k-points, 6×6×6 k-mesh for the field's response in a reduced basis): 35 min on 16 vCPUs (AMD EPYC)."]}}